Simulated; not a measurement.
{"formula": "NiPt2Cu", "space_group": "I4/mmm", "property": "magnetic ground state among collinear orders", "method": {"name": "r²SCAN", "program": "dft", "known_error": "On metals of V to Ni other than oxides and halides in our tests, it told rightly whether a magnet has a net moment or is an antiferromagnet in 82 of 96, made strong magnets' net moments 14% too large on average, and gave moments to 13 of 22 that have no magnetic order. Its competing phases and elements may have used any of our builds. Put on one zero, their energies agreed within 0.13 meV per atom in nine of ten, but about one magnetic run in fifty ended in another state."}, "notes": ["The moments are spins alone, and a site's is that within a sphere whose radius is about 0.4 of its atom's shortest bond.", "The values with spin–orbit coupling rest on a further run, with no atom moved and the spins started along c. All the others leave it out.", "Moments that are too large can reverse the polarisation's sign, as they do in iron.", "In our tests r²SCAN made most magnetic metals' net moments too large, a few by over half. A weak moment can be several times too large, and even a large one may not be real."], "caution": "Some of these results are doubtful; see the notes after them.", "values": {"magnetic_order": "ferromagnetic", "kind_of_order_is_decided_in_this_method": true, "net_moment_μB_per_formula_unit": 1.63, "magnetisation_T": 0.36, "site_moments_μB": {"Ni": 1.1, "Pt": 0.29, "Cu": 0.05}, "spin_polarisation_at_fermi_level_percent": -47, "with_spin_orbit": {"sizes_of_spin_moments_μB": {"Ni": 1.08, "Pt": 0.27}, "net_spin_moment_μB_per_formula_unit": 1.57}, "without_it_on_the_same_k_points": {"sizes_of_spin_moments_μB": {"Ni": 1.1, "Pt": 0.28}, "net_spin_moment_μB_per_formula_unit": 1.62}, "list_of_orders": [{"order": "parallel spins", "energy_meV_per_magnetic_atom": 0}, {"order": "spins opposed in none of the Ni–Ni pairs at 3.87 Å, half at 4.48 Å and all at 7.10 Å", "energy_meV_per_magnetic_atom": 69}, {"order": "spins opposed in none of the Ni–Ni pairs at 3.87 Å, all at 4.48 Å and none at 7.10 Å", "energy_meV_per_magnetic_atom": 85}, {"order": "spins opposed in all of the Ni–Ni pairs at 3.87 Å, half at 4.48 Å and all at 7.10 Å", "energy_meV_per_magnetic_atom": 94}]}, "structure": {"cell": {"a": 3.872, "c": 7.1}, "sites": [["Ni", "2a", 0, 0, 0], ["Pt", "4d", 0, 0.5, 0.25], ["Cu", "2b", 0, 0, 0.5]], "relaxed_in": "r²SCAN", "starting_structure": "a calculated one from the Alexandria database"}, "ground_state": {"method": "r²SCAN", "program": "dft", "energy_above_hull_meV_per_atom": 2}, "notes_on_the_results": {"notes": ["By their coarse meshes of k-points, the list's energies can be several meV off.", "The polarisation is averaged over about 0.1 eV, and is negative since it favours the minority spin.", "This is the lowest state found from eight collinear starts. The list's distances and energies, per Ni, are from rougher runs with fewer k-points, on the structure relaxed from parallel spins. With the full k-points, and relaxed only where that promised a gain, the best other state of short period (spins opposed in none of the pairs at 3.87 Å, all at 4.48 Å and none at 7.10 Å) lies 78 meV per Ni higher. An order that turns over less often, as with two layers up and two down, or unevenly, as with one spin in four, lies closer to parallel spins, at +69 meV per Ni in the rougher runs, but isn't counted as the best other state. The list leaves out further states, from +96 up."]}}